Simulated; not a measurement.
{"formula": "LaMg2Ni9", "space_group": "R-3m", "property": "orbital make-up of the electronic states", "method": {"name": "r²SCAN, with Löwdin's projections of the states", "program": "our DFT code", "known_error": "In our tests on 61 crystals, our DFT code and VASP agreed within 0.05 eV on a centre and 1 point on a share nine times in ten, but another choice of orbitals often changes a share by 10 to 60% of itself, and typically moves a centre by 0.1 eV, or by 0.3 for an early metal's d and 0.7 for a metal's p."}, "notes": ["Our DFT code projects the states on free atoms' orbitals, made orthogonal by Löwdin's method, and our own script averages over energy, so counts and shares are approximate.", "A shell's centre is the mean energy of the middle 80% of its filled states, over all its element's atoms, and its marks are the means around their 10% and 90% points. Its count includes its share of the bonds, so a formally empty shell has one too.", "Energies are from the Fermi level, and states are counted down to −12 eV, or −17 for La 5d. A shell may have gaps between its marks, so its centre is a mean and needn't be a level. Weight in a distant band can pull a mark far out, and the centre too.", "Densities of states are of both spins, and are converged to about 5%, except beside narrow peaks and in dips. Those at the Fermi level are averaged over about 0.1 eV, so beside a steep edge they take in its tail.", "The rest of the states lies in shells that aren't named, such as most elements' outer s, or in no orbital, as between the atoms. Most metals' empty p shells aren't projected on, so their neighbours' counts and shares take in part of that weight.", "The d shell of La is wide enough to take in part of the neighbours' states, so its weight in the filled states and at the Fermi level can be too high.", "The f shell of La is empty in the free atom, so its count is mixed in from other states, and its weight in the filled states and at the Fermi level depends much on the projection."], "caution": "The crystal's structure or ground state is in some doubt; see the notes after the results.", "structure": {"cell": {"a": 4.866, "c": 23.522}, "sites": [["La", "3a", 0, 0, 0], ["Mg", "6c", 0, 0, 0.1451], ["Ni", "3b", 0, 0, 0.5], ["Ni", "6c", 0, 0, 0.3337], ["Ni", "18h", 0.1652, 0.8348, 0.248]], "relaxed_in": "r²SCAN", "starting_structure": "a measured one from the Crystallography Open Database"}, "values": {"filled_shells": {"La 5d": {"electrons_per_atom": 2.7, "centre_eV": -2.99, "lower_mark_eV": -5.0, "upper_mark_eV": -0.8}, "La 4f": {"electrons_per_atom": 0.3, "centre_eV": -1.91, "lower_mark_eV": -3.5, "upper_mark_eV": -0.5}, "Ni 3d": {"electrons_per_atom": 8.9, "centre_eV": -1.88, "lower_mark_eV": -3.5, "upper_mark_eV": -0.6}}, "states_at_the_fermi_level_per_eV_per_atom": 0.67, "mean_states_per_eV_per_atom_in_ranges_from_the_fermi_level": {"−1.5 to 0 eV": 1.92, "−0.3 to 0 eV": 0.95, "0 to 0.3 eV": 0.69, "0 to 1.5 eV": 0.53}, "shares_at_the_fermi_level_percent": {"Ni 3d": 78, "La 5d": 4, "La 4f": 1, "the rest": 17}, "states_at_the_fermi_level_per_eV_per_atom_of_its_element": {"La 5d": 0.3, "La 4f": 0.059, "Ni 3d": 0.7}}, "ground_state": {"method": "r²SCAN", "program": "our DFT code", "energy_above_hull_meV_per_atom": 8, "magnetic_order": "ferromagnetic"}, "notes_on_the_results": {"notes": ["Within 1.5 eV of the Fermi level the density of states, per eV and atom and averaged over about 0.1 eV, is highest (2.69) at −0.90 eV. Within 1.5 eV of the Fermi level it is lowest (0.37) at +0.85 eV.", "The remaining notes are on the crystal's structure and ground state.", "DFT often gives a metal weak moments that the real one lacks, so this one's may not be real."]}, "run_times": {"this_property": ["Our DFT code, r²SCAN single point with density of states (12 atoms, 9×9×9 k-mesh, 16×16×16 k-mesh for the density of states, spin-polarised): 81 s on 16 vCPUs (AMD EPYC)."]}}